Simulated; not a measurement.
{"material": "amorphous SiO₂/largely crystalline HfO₂ with an oxide layer of 75% Ti and 25% Lu", "family": "dipole layers between amorphous silica and largely crystalline hafnia", "design": {"dopant": "Ti", "codopant": "Lu", "share": 25}, "added_cations_1e14_per_cm2": {"Lu": 1.81, "Ti": 5.44}, "method": "Learned potentials made this structure. NEP89 quenched the two films, and PET-MAD relaxed them, and then, with every mass set to 25 u, melted the middle of the stack at 5000 K, held it at 3200 K for 4.5 ps, cooled it to 1400 K in 9 ps and then to 100 K, and relaxed it. r²SCAN at 500 eV (PAW, Γ point, dipole correction) then relaxed it for up to 12 steps, towards 0.12 eV/Å. Atoms tagged 0 stayed where the potentials put them, and those tagged 2 moved as one body. The undoped stacks' and crystalline oxides' values were calculated beforehand in the DFT code, with the same PAW files. A threshold shift is the vacuum step of a blank, which is the same stack with a layer of HfO₂, less this stack's.", "check_against_measurements": "This method missed its check: for six elements, differences between mean shifts were 0.32 V off, where 0.25 was allowed and predicting no change gives 0.44. That supports a large change's direction, and not its size. The other quantities are unchecked. No measured shift was compared for Lu. Measured with Ti alone, in other stacks: about +0.25 V for 1 nm of its oxide (Maeng et al., Applied Physics Letters 96, 082905, 2010).", "limits": "There is no silicon channel, gate metal or fixed charge, and the layer was put at the interface by hand. The potentials have no explicit long-range electrostatics. PET-MAD's energies favour large dipoles more than r²SCAN's do, so it probably exaggerates differences between layers. The slab's free faces can set its gap. The melt's height is fixed by an assumed volume for each oxide, which the added thickness mostly repeats.", "note": "This is one small glass. Its step scatters from glass to glass by 0.6 to 1.2 V, depending on the layer, so only the mean of many is a prediction. A state's shares are as the DFT code divides it among the atoms, and another division would give other shares.", "zero_of_the_shifts": "The blank only adds HfO₂ to HfO₂, which should shift nothing, yet its vacuum step lies 0.26 ± 0.05 V from that of the stack with no layer, for an unknown cause. So the zero of these shifts is unsure by about that much, and those from the blank were mostly more negative than the measured ones. This layer's mean shift is negative from the blank and positive from the stack with no layer, so the calculation doesn't show which way it moves a threshold.", "threshold_shift_of_all_cells_V": {"mean": -0.099, "standard_error": 0.064, "cells": 126, "mean_from_the_stack_with_no_layer": 0.167}, "r2SCAN": {"vacuum_step_hafnia_less_silica_eV": -2.038, "slab_gap_eV": 3.389, "highest_filled_state_shares": {"O": 0.94, "Si": 0.01, "Hf": 0.02, "Lu": 0.01, "Ti": 0.02}, "lowest_empty_state_shares": {"O": 0.19, "Si": 0.0, "Hf": 0.04, "Lu": 0.0, "Ti": 0.78}, "threshold_shift_V": 1.04, "largest_force_left_eV_per_angstrom": 0.185, "dopants": {"Lu": {"effective_coordination_number": 5.26, "oxygen_bond_angstrom": 2.229, "share_of_its_oxygens_on_Si": 0.17, "share_of_its_oxygens_on_Hf": 0.92}, "Ti": {"effective_coordination_number": 4.47, "oxygen_bond_angstrom": 1.879, "share_of_its_oxygens_on_Si": 0.25, "share_of_its_oxygens_on_Hf": 0.67}}, "Si_O_Si_bridges": 44, "oxygens_on_one_Si": 8, "O_O_bonds": 0}, "structure_from_the_learned_potentials": {"cell_angstrom": [10.5, 10.5, 29.0], "elements": "O O Si Si Si Si O Si O O O Si O O O O O O O O Si Si Si Si O O O O O O O Si O O O O O O Si O Si O O O Si Si Si Si O O Si Si Si O O O Si O O O O O O Si Si Si O O O O O O Hf O O O Hf O Hf O O Hf Hf O Hf O O O O Hf O Hf Hf O O O O O O O O O O O O O O O O Hf O O Hf Hf O Hf O O O O Hf Hf Hf O Hf Hf Hf Hf O O O O O O Hf O O O O Hf Hf O O Hf O O O O Lu O Ti Lu O O Ti O Ti O O O Ti Ti O O O O Ti", "tags": "01000011111001110101001001000010001001101101101111101111101100010011000011211122222122212221112211222121211111121222211212121221121122211211212111111111111111111111111", "positions_angstrom": [[1.488, 1.186, 6.955], [4.047, 0.516, 12.477], [5.208, 3.607, 6.299], [2.001, 6.512, 8.52], [0.108, 1.765, 7.65], [2.524, 10.424, 6.729], [8.102, 2.494, 10.397], [8.084, 1.3, 11.458], [4.409, 2.798, 12.22], [1.758, 1.929, 11.57], [9.677, 1.4, 11.907], [10.142, 4.735, 7.949], [2.964, 9.984, 8.248], [9.507, 8.297, 10.228], [4.724, 9.55, 10.17], [6.779, 1.45, 12.438], [0.076, 7.246, 5.156], [9.316, 10.301, 16.199], [6.92, 10.474, 6.168], [6.034, 9.087, 12.522], [5.449, 0.636, 6.502], [6.545, 5.991, 6.441], [3.56, 6.179, 10.887], [3.738, 6.014, 6.164], [5.057, 3.62, 7.916], [6.66, 4.411, 10.164], [7.717, 6.801, 5.685], [5.443, 2.107, 5.822], [2.614, 6.814, 5.331], [1.752, 9.341, 5.797], [2.474, 6.993, 9.955], [5.653, 4.68, 8.979], [9.348, 0.839, 7.14], [1.266, 7.563, 7.524], [6.86, 8.037, 10.281], [9.539, 5.99, 7.129], [3.376, 6.123, 7.749], [0.978, 7.663, 12.011], [8.207, 4.103, 10.41], [9.103, 8.836, 6.27], [5.537, 8.509, 11.101], [0.251, 1.632, 9.311], [10.342, 3.314, 7.169], [0.639, 9.962, 14.483], [5.249, 1.569, 13.007], [9.23, 7.217, 6.085], [3.365, 1.703, 11.527], [6.505, 8.299, 13.874], [4.332, 5.11, 9.94], [9.126, 4.5, 9.16], [0.463, 1.176, 10.898], [4.172, 0.146, 9.127], [1.547, 6.558, 13.054], [8.701, 4.89, 11.726], [8.361, 4.474, 14.427], [0.258, 5.747, 13.674], [10.45, 8.775, 11.484], [7.96, 9.428, 8.365], [3.682, 1.438, 9.953], [7.919, 10.396, 10.713], [6.523, 4.466, 5.873], [3.907, 4.44, 5.736], [3.986, 0.092, 5.982], [8.081, 9.016, 9.898], [1.427, 7.761, 5.907], [8.323, 10.082, 6.938], [4.623, 7.24, 11.454], [2.662, 5.711, 12.189], [5.176, 6.732, 5.974], [1.083, 5.178, 8.56], [6.45, 5.825, 8.091], [5.37, 0.556, 8.121], [7.671, 1.65, 19.732], [7.483, 7.048, 13.492], [7.567, 4.23, 22.022], [6.089, 2.855, 19.855], [5.806, 9.501, 18.417], [8.568, 2.884, 17.222], [7.568, 8.011, 23.401], [0.573, 6.764, 21.82], [4.068, 4.236, 22.032], [5.818, 5.346, 22.305], [4.066, 8.014, 23.407], [7.447, 8.31, 18.079], [5.818, 0.102, 22.314], [0.568, 4.235, 22.031], [9.317, 1.465, 23.794], [7.508, 0.429, 18.093], [2.317, 1.47, 23.801], [4.067, 2.766, 23.425], [5.818, 1.467, 23.792], [0.669, 6.483, 16.032], [7.574, 6.926, 19.643], [0.04, 6.295, 18.031], [2.318, 9.162, 23.838], [2.318, 3.914, 23.844], [5.722, 8.028, 19.867], [9.415, 9.033, 12.697], [9.314, 3.91, 23.843], [0.57, 9.489, 22.022], [4.06, 1.517, 21.838], [10.079, 4.722, 16.301], [2.316, 6.72, 23.785], [5.233, 7.954, 14.763], [7.566, 1.512, 21.836], [9.384, 8.1, 19.812], [2.307, 0.725, 20.108], [5.746, 5.551, 20.169], [9.618, 7.582, 15.259], [2.4, 9.694, 18.272], [3.732, 3.417, 19.078], [4.056, 6.765, 21.821], [0.607, 6.978, 19.793], [0.57, 8.012, 23.406], [5.82, 9.158, 23.833], [2.318, 0.108, 22.319], [7.568, 9.485, 22.015], [2.296, 5.728, 20.137], [9.238, 2.893, 19.755], [4.066, 9.489, 22.022], [9.487, 4.461, 18.283], [0.568, 2.765, 23.426], [4.274, 1.715, 19.828], [9.319, 6.715, 23.773], [0.47, 1.71, 19.678], [9.318, 5.346, 22.305], [2.317, 5.352, 22.31], [4.006, 6.876, 19.578], [5.89, 0.292, 20.155], [5.821, 3.912, 23.844], [4.079, 0.496, 18.286], [0.635, 0.375, 18.079], [5.816, 6.718, 23.772], [0.569, 1.517, 21.839], [7.568, 2.763, 23.422], [5.626, 2.561, 17.154], [9.362, 0.371, 20.115], [9.316, 9.155, 23.831], [7.533, 5.315, 18.284], [5.719, 4.304, 18.452], [9.319, 0.102, 22.314], [9.364, 5.568, 20.176], [7.566, 6.758, 21.818], [7.356, 0.604, 15.92], [3.028, 2.698, 16.578], [8.14, 1.896, 14.751], [4.302, 5.611, 18.019], [0.336, 2.119, 15.462], [9.226, 9.544, 18.273], [2.718, 0.032, 16.183], [9.448, 9.165, 14.518], [3.453, 8.45, 15.635], [2.234, 5.363, 16.57], [7.466, 9.466, 14.648], [9.235, 3.155, 15.53], [2.207, 8.299, 19.731], [2.546, 4.034, 17.684], [0.765, 10.079, 10.959], [5.543, 10.274, 16.46], [5.271, 1.548, 14.632], [0.787, 0.488, 15.921], [4.405, 1.463, 16.36], [4.067, 8.405, 17.877], [0.941, 3.387, 18.558], [1.45, 8.351, 17.003], [2.109, 7.214, 14.459], [8.803, 5.734, 13.356]]}, "structure_after_r2SCAN": {"cell_angstrom": [10.5, 10.5, 29.0], "elements": "O O Si Si Si Si O Si O O O Si O O O O O O O O Si Si Si Si O O O O O O O Si O O O O O O Si O Si O O O Si Si Si Si O O Si Si Si O O O Si O O O O O O Si Si Si O O O O O O Hf O O O Hf O Hf O O Hf Hf O Hf O O O O Hf O Hf Hf O O O O O O O O O O O O O O O O Hf O O Hf Hf O Hf O O O O Hf Hf Hf O Hf Hf Hf Hf O O O O O O Hf O O O O Hf Hf O O Hf O O O O Lu O Ti Lu O O Ti O Ti O O O Ti Ti O O O O Ti", "tags": "01000011111001110101001001000010001001101101101111101111101100010011000011211122222122212221112211222121211111121222211212121221121122211211212111111111111111111111111", "positions_angstrom": [[1.488, 1.186, 6.955], [4.073, 0.504, 12.373], [5.208, 3.607, 6.299], [2.001, 6.512, 8.52], [0.108, 1.765, 7.65], [2.524, 10.424, 6.729], [8.112, 2.381, 10.217], [8.118, 1.27, 11.376], [4.409, 2.809, 12.168], [1.765, 1.965, 11.564], [9.696, 1.446, 11.844], [10.142, 4.735, 7.949], [2.964, 9.984, 8.248], [9.582, 8.273, 10.227], [4.795, 9.571, 10.172], [6.787, 1.48, 12.296], [0.076, 7.246, 5.156], [9.706, 10.405, 16.003], [6.92, 10.474, 6.168], [6.166, 9.046, 12.528], [5.449, 0.636, 6.502], [6.545, 5.991, 6.441], [3.595, 6.204, 10.857], [3.738, 6.014, 6.164], [5.057, 3.62, 7.916], [6.651, 4.334, 10.156], [7.717, 6.801, 5.685], [5.443, 2.107, 5.822], [2.614, 6.814, 5.331], [1.752, 9.341, 5.797], [2.495, 7.007, 9.942], [5.653, 4.68, 8.979], [9.348, 0.839, 7.14], [1.266, 7.563, 7.524], [6.912, 7.995, 10.277], [9.539, 5.99, 7.129], [3.376, 6.123, 7.749], [1.127, 7.728, 11.991], [8.197, 3.986, 10.321], [9.103, 8.836, 6.27], [5.602, 8.514, 11.098], [0.276, 1.665, 9.296], [10.342, 3.314, 7.169], [0.988, 9.746, 14.415], [5.274, 1.557, 12.878], [9.23, 7.217, 6.085], [3.363, 1.719, 11.482], [6.794, 8.313, 13.854], [4.36, 5.129, 9.936], [9.098, 4.504, 9.124], [0.492, 1.204, 10.862], [4.172, 0.146, 9.127], [1.633, 6.567, 12.985], [8.749, 4.67, 11.67], [8.536, 4.394, 14.39], [0.296, 5.816, 13.608], [10.546, 8.797, 11.452], [7.96, 9.428, 8.365], [3.656, 1.453, 9.911], [7.996, 10.317, 10.744], [6.523, 4.466, 5.873], [3.907, 4.44, 5.736], [3.986, 0.092, 5.982], [8.14, 8.97, 9.881], [1.427, 7.761, 5.907], [8.323, 10.082, 6.938], [4.639, 7.273, 11.451], [2.699, 5.672, 12.135], [5.176, 6.732, 5.974], [1.083, 5.178, 8.56], [6.45, 5.825, 8.091], [5.37, 0.556, 8.121], [8.133, 1.185, 19.551], [7.782, 7.055, 13.459], [8.019, 3.891, 21.799], [6.58, 2.48, 19.591], [6.268, 9.164, 18.164], [8.919, 2.511, 16.838], [8.019, 7.672, 23.178], [1.024, 6.425, 21.596], [4.519, 3.896, 21.808], [6.27, 5.007, 22.082], [4.517, 7.675, 23.183], [7.86, 7.912, 17.832], [6.269, -0.237, 22.09], [1.019, 3.896, 21.808], [9.769, 1.126, 23.57], [7.971, 0.005, 17.916], [2.768, 1.131, 23.578], [4.519, 2.427, 23.202], [6.269, 1.128, 23.568], [0.856, 6.224, 15.921], [8.034, 6.578, 19.418], [0.248, 5.976, 17.864], [2.769, 8.823, 23.614], [2.769, 3.575, 23.621], [6.158, 7.704, 19.625], [9.574, 9.051, 12.704], [9.765, 3.571, 23.62], [1.022, 9.15, 21.798], [4.511, 1.178, 21.615], [10.448, 4.43, 16.068], [2.768, 6.38, 23.561], [5.563, 7.809, 14.742], [8.018, 1.173, 21.613], [9.809, 7.794, 19.594], [2.722, 0.372, 19.923], [6.203, 5.215, 19.948], [9.907, 7.699, 15.64], [2.774, 9.465, 18.245], [4.205, 3.141, 18.955], [4.507, 6.426, 21.597], [1.055, 6.728, 19.535], [1.021, 7.673, 23.182], [6.271, 8.819, 23.61], [2.769, -0.231, 22.095], [8.019, 9.146, 21.791], [2.716, 5.387, 19.832], [9.607, 2.526, 19.409], [4.517, 9.15, 21.798], [9.869, 4.107, 18.054], [1.019, 2.426, 23.202], [4.757, 1.422, 19.631], [9.77, 6.376, 23.55], [0.882, 1.432, 19.475], [9.769, 5.007, 22.082], [2.769, 5.013, 22.086], [4.44, 6.577, 19.372], [6.325, -0.074, 19.933], [6.272, 3.573, 23.62], [4.47, 0.232, 18.117], [1.093, 0.247, 17.841], [6.267, 6.379, 23.548], [1.021, 1.178, 21.615], [8.019, 2.424, 23.198], [6.168, 2.214, 16.91], [9.855, 0.048, 19.932], [9.768, 8.816, 23.608], [7.952, 4.959, 18.055], [6.161, 3.955, 18.238], [9.77, -0.237, 22.091], [9.783, 5.216, 19.97], [8.017, 6.419, 21.594], [7.648, 0.81, 15.955], [3.444, 2.562, 16.532], [8.41, 1.753, 14.432], [4.724, 5.277, 17.812], [0.732, 1.992, 15.073], [9.773, 8.964, 17.741], [3.094, -0.251, 16.053], [9.698, 9.116, 14.53], [3.761, 8.161, 15.553], [2.53, 5.341, 16.592], [7.755, 9.434, 14.632], [9.574, 2.93, 15.155], [2.74, 7.992, 19.673], [2.984, 3.942, 17.639], [0.82, 10.112, 10.906], [5.938, 10.153, 16.299], [5.32, 1.476, 14.488], [1.153, 0.412, 15.729], [4.66, 1.167, 16.203], [4.415, 8.137, 17.693], [1.362, 3.174, 18.413], [1.496, 8.151, 17.296], [2.26, 7.07, 14.419], [8.882, 5.595, 13.225]]}, "run_times": ["melt and quench of 2 cells with the learned potential PET-MAD, 64 runs (167 atoms): 2,076 to 5,847 s each on 4 vCPUs (AMD EPYC, Intel Xeon).", "r²SCAN relaxation, 128 runs (167 atoms): 122 to 1,165 s each on 16 vCPUs (AMD EPYC, Intel Xeon).", "HSE06 single point, 4 runs (167 atoms): 754 to 1,381 s each on 16 vCPUs (Intel Xeon)."]}